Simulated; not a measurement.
{"material": "P6₃/mmc NiAs(10-10) on Fddd TiSi₂(111)", "family": "joints between two conductors", "design": {"substrate": "TiSi2", "film": "NiAs", "fit": 1}, "method": "One abrupt interface between two stoichiometric slabs in vacuum, at 0 K, with the film strained to the substrate. Indices are on the axes of each space group's standard setting. Each crystal was relaxed beforehand in r²SCAN+rVV10 in VASP. The learned potential PET-MAD ranked its faces and endings, and with D3 chose the arrangement, and but for magnetic metals and some other magnets set the film's thinning and inner displacements and each slab's far face, which DFT holds as they are. r²SCAN+rVV10 in our DFT code (PAW, 480 eV, dipole correction) relaxed up to 6 Å on each side of the interface, and the same atoms of each slab alone, for up to three pairs of endings. The values are those of the pair with the highest work of separation less the cost of its two cuts, which is the potential's less what the bare slabs gain in DFT.", "check_against_measurements": {"summary": "The works were compared with published values for 30 pairs. The 6 pairs of solid elements, whose values rest on estimated surface energies, were 0.27 J/m² off (root mean square), but the 24 of a metal on a carbide, nitride or boride, mostly measured as liquid drops and then raised by 28% (the median by which the solid metals' calculated surface energies exceed their liquids' measured surface tensions), were 1.3 J/m² too high on average, and their differences hardly beat predicting none (1.15 against 1.26 J/m²). The work functions of 41 faces, nearly all of elements, were 0.31 eV off, and 0.11 eV too low on average. Works between other compounds, and the distance, are unchecked. About a fifth of the library was added after this comparison: most of its magnets, ordered alloys and semimetals, every crystal of over 24 atoms, and those with Pr, Nd or a noble gas.", "properties": {"work of separation": {"bar": "missed, with an error in a change of 1.18 J/m², against a bar of 0.45 and 1.44 for predicting no change", "least_change_taken_as_resolved": "1.45 J/m²"}, "contact potential": {"bar": "missed, with an error in a change of 0.41 eV, against a bar of 0.30 and 0.82 for predicting no change", "least_change_taken_as_resolved": "0.45 eV"}}}, "warnings": ["Nothing tests how far the two crystals would react in time, or whether this interface could be grown. Other faces, endings or oxygen contents can give very different values."], "caution": "Some of these results are doubtful; see the notes after them.", "substrate": {"formula": "TiSi2", "space_group": "Fddd", "lattice_lengths_A": [4.777, 8.226, 8.508], "face": "(111)", "cells_in_the_ending": 1, "outer_planes_before_relaxing": "Si, Si at 0.9 Å, Ti at 1.3 Å, Ti at 2.2 Å (the cut goes through a plane of Si₂, and leaves it partly filled, with Si)", "on_the_relaxed_bare_face": "each element's outermost atom lies at a depth of 0.0 Å for Si and 1.0 Å for Ti", "bare_work_function_eV": 4.58}, "film": {"formula": "NiAs", "space_group": "P6_3/mmc", "lattice_lengths_A": [3.593, 3.593, 4.999], "face": "(10-10)", "cells_in_the_ending": 1, "outer_planes_before_relaxing": "As, Ni₂ at 1.0 Å, As at 2.1 Å", "on_the_relaxed_bare_face": "each element's outermost atom lies at a depth of 0.0 Å for As and 1.0 Å for Ni", "note": "The lattice lengths are the unstrained crystal's, and the bare levels the strained film's.", "bare_work_function_eV": 5.04}, "fit": "5 cells of NiAs(10-10) on 4 of TiSi₂(111), with [0001] along [10-1], in 90.0 Å² and 176 atoms; the film is strained by +2.7% and −2.5% in the plane and +0.0% along its normal", "values": {"work_of_separation_J_per_m2": 1.87, "shortest_distance_across_A": 2.22, "contact_potential_eV": 0.46}, "standard_errors": {}, "definitions": {"work_of_separation_J_per_m2": "The energy to part the interface into two relaxed slabs, with the film still strained.", "shortest_distance_across_A": "The shortest distance between an atom of the substrate and one of the film.", "contact_potential_eV": "The film's work function less the substrate's, on the bare faces that join."}, "search": ["the learned potential PET-MAD, with D3's dispersion, relaxed 32 placings, and has a work of separation of 2.31 J/m² for this one", "TiSi₂ ends, before relaxing and in one cell of its face, in Si, Si at 0.9 Å, Ti at 1.3 Å, Ti at 2.2 Å (the cut goes through a plane of Si₂, and leaves it partly filled, with Si)", "NiAs ends, before relaxing and in one cell of its face, in As, Ni₂ at 1.0 Å, As at 2.1 Å"], "other_endings": [], "bonding": "shortest distance across 2.22 Å (Ni–Si, the film's atom first); contacts within 1.17 times their covalent radii and 0.7 Å of both atoms' shortest: Ni–Si 11.1 per nm² at 2.22–2.40 Å, As–Si 6.7 per nm² at 2.36–2.65 Å, As–Ti 5.6 per nm² at 2.50–2.76 Å, Ni–Ti 1.1 per nm² at 2.78 Å", "structure": {"cell_A": [[1.2, 4.729, 0.0], [-17.826, 4.729, 0.0], [0.0, 0.0, 40.32]], "symbols": "Si Si Ti Ti Si Si Si Si Ti Ti Si Si Si Si Ti Ti Si Si Si Si Ti Ti Si Si Si Si Ti Ti Si Si Si Si Ti Ti Si Si Si Si Ti Ti Si Si Si Si Ti Ti Si Si Si Si Ti Ti Si Si Si Si Ti Ti Si Si Si Si Ti Ti Si Si Si Si Ti Ti Si Si Si Si Ti Ti Si Si Si Si Ti Ti Si Si Si Si Ti Ti Si Si Si Si Ti Ti Si Si As Ni Ni As As Ni Ni As As Ni Ni As As Ni Ni As As Ni Ni As As Ni Ni As As Ni Ni As As Ni Ni As As Ni Ni As As Ni Ni As As Ni Ni As As Ni Ni As As Ni Ni As As Ni Ni As As Ni Ni As As Ni Ni As As Ni Ni As As Ni Ni As As Ni Ni As As Ni Ni As", "substrate_atoms": 96, "positions_from_the_learned_potential_A": [[-10.68, 3.97, 7.08], [-8.18, 6.76, 7.66], [-13.01, 4.31, 8.0], [-10.63, 6.27, 8.8], [-10.59, 3.76, 9.41], [-8.22, 5.67, 10.14], [-11.85, 7.9, 10.41], [-10.7, 5.14, 11.39], [-9.44, 7.31, 11.7], [-13.03, 4.51, 12.61], [-11.81, 6.72, 12.93], [-10.63, 3.9, 13.86], [-9.49, 6.13, 14.14], [-11.87, 8.04, 15.07], [-11.85, 5.52, 15.39], [-9.46, 7.43, 16.33], [-9.45, 4.89, 16.61], [-11.81, 6.81, 17.6], [-11.88, 4.31, 17.93], [-9.53, 6.23, 18.67], [-9.47, 3.73, 19.12], [-11.85, 5.66, 20.1], [-11.6, 8.1, 20.99], [-9.2, 6.73, 20.97], [-5.92, 3.97, 7.08], [-4.62, 2.03, 7.66], [-8.25, 4.31, 8.0], [-5.88, 6.27, 8.8], [-5.83, 3.76, 9.41], [-3.47, 5.67, 10.14], [-8.29, 3.17, 10.41], [-5.94, 5.14, 11.39], [-5.88, 2.58, 11.7], [-8.27, 4.51, 12.61], [-7.05, 6.72, 12.93], [-5.87, 3.9, 13.86], [-4.74, 6.13, 14.14], [-8.31, 3.32, 15.07], [-7.09, 5.52, 15.39], [-5.91, 2.72, 16.28], [-4.68, 4.92, 16.57], [-7.05, 6.83, 17.57], [-7.18, 4.35, 17.76], [-4.64, 6.26, 18.62], [-4.77, 3.8, 19.03], [-7.08, 5.54, 20.0], [-7.15, 3.04, 20.03], [-4.75, 5.8, 21.07], [-1.16, 3.97, 7.08], [0.13, 2.03, 7.66], [-3.5, 4.31, 8.0], [-2.32, 1.54, 8.8], [-1.08, 3.76, 9.41], [0.09, 0.94, 10.14], [-3.54, 3.17, 10.41], [-1.18, 5.14, 11.39], [-1.13, 2.58, 11.7], [-3.52, 4.51, 12.61], [-3.49, 1.99, 12.93], [-1.12, 3.9, 13.86], [-1.18, 1.4, 14.14], [-3.56, 3.32, 15.07], [-2.34, 5.52, 15.39], [-1.16, 2.72, 16.31], [0.06, 4.92, 16.61], [-3.47, 2.17, 17.54], [-2.42, 4.45, 17.74], [-1.18, 1.51, 18.72], [-0.0, 3.76, 19.05], [-3.59, 0.98, 20.02], [-2.41, 3.19, 19.9], [-1.28, 0.37, 21.22], [-14.23, 8.7, 7.08], [-12.94, 6.76, 7.66], [-16.56, 9.04, 8.0], [-15.39, 6.27, 8.8], [-14.15, 8.48, 9.41], [-12.98, 5.67, 10.14], [-16.61, 7.9, 10.41], [-15.45, 5.14, 11.39], [-14.2, 7.31, 11.7], [-16.59, 9.24, 12.61], [-16.56, 6.72, 12.93], [-14.19, 8.63, 13.86], [-14.25, 6.13, 14.14], [-16.63, 8.04, 15.07], [-16.61, 5.52, 15.39], [-14.22, 7.42, 16.31], [-14.19, 4.9, 16.62], [-16.58, 6.83, 17.54], [-15.48, 9.09, 17.76], [-14.18, 6.17, 18.79], [-13.08, 8.44, 19.03], [-16.73, 5.57, 19.97], [-15.54, 7.76, 19.96], [-15.15, 4.05, 21.39], [-11.18, 7.9, 33.24], [-13.25, 7.22, 32.22], [-13.88, 4.8, 32.22], [-15.35, 6.49, 31.44], [-12.96, 8.38, 30.21], [-15.05, 7.66, 29.26], [-15.64, 5.31, 29.26], [-13.56, 6.01, 28.25], [-11.18, 7.91, 27.18], [-13.22, 7.24, 26.04], [-13.85, 4.89, 26.25], [-15.35, 6.45, 25.16], [-14.02, 3.89, 24.16], [-10.91, 6.55, 22.53], [-12.06, 4.34, 23.0], [-13.45, 6.12, 22.12], [-14.74, 8.85, 33.24], [-16.81, 8.17, 32.22], [-17.44, 5.75, 32.22], [-1.08, 2.7, 31.44], [-16.53, 9.32, 30.21], [-0.79, 3.88, 29.26], [-1.38, 1.53, 29.26], [-17.13, 6.96, 28.25], [-14.74, 8.85, 27.18], [-16.83, 8.15, 26.21], [-17.41, 5.78, 26.18], [-1.08, 2.72, 25.23], [-16.45, 9.3, 24.09], [-14.71, 7.72, 23.28], [-15.73, 5.49, 22.98], [0.45, 2.13, 21.99], [-0.48, 5.07, 33.24], [-2.55, 4.38, 32.22], [-3.18, 1.97, 32.22], [-4.65, 3.65, 31.44], [-2.27, 5.54, 30.21], [-4.35, 4.83, 29.26], [-4.94, 2.47, 29.26], [-2.87, 3.18, 28.25], [-0.48, 5.07, 27.18], [-2.64, 4.32, 26.21], [-3.16, 1.93, 26.17], [-4.71, 3.46, 25.17], [-2.34, 5.42, 24.11], [-0.67, 3.81, 23.09], [-1.52, 1.47, 23.25], [-2.9, 3.09, 22.2], [-4.05, 6.01, 33.24], [-6.12, 5.33, 32.22], [-6.74, 2.91, 32.22], [-8.21, 4.6, 31.44], [-5.83, 6.49, 30.21], [-7.92, 5.77, 29.26], [-8.51, 3.42, 29.26], [-6.43, 4.12, 28.25], [-4.05, 6.01, 27.18], [-6.09, 5.26, 26.18], [-6.8, 2.93, 26.15], [-8.2, 4.72, 25.15], [-5.88, 6.39, 24.08], [-4.4, 4.68, 23.18], [-5.04, 2.29, 22.82], [-6.52, 4.15, 22.16], [-7.61, 6.96, 33.24], [-9.68, 6.28, 32.22], [-10.31, 3.86, 32.22], [-11.78, 5.54, 31.44], [-9.4, 7.43, 30.21], [-11.48, 6.72, 29.26], [-12.08, 4.36, 29.26], [-10.0, 5.07, 28.25], [-7.61, 6.96, 27.18], [-9.68, 6.26, 26.21], [-10.32, 3.91, 26.17], [-11.71, 5.61, 25.05], [-9.4, 7.4, 24.11], [-8.15, 5.79, 22.81], [-8.47, 3.34, 23.33], [-9.95, 4.44, 21.73]], "relaxed_positions_A": [[-10.68, 3.97, 7.08], [-8.18, 6.76, 7.66], [-13.01, 4.31, 8.0], [-10.63, 6.27, 8.8], [-10.59, 3.76, 9.41], [-8.22, 5.67, 10.14], [-11.85, 7.9, 10.41], [-10.7, 5.14, 11.39], [-9.44, 7.31, 11.7], [-13.03, 4.51, 12.61], [-11.81, 6.72, 12.93], [-10.63, 3.9, 13.86], [-9.49, 6.13, 14.14], [-11.87, 8.04, 15.07], [-11.85, 5.52, 15.39], [-9.48, 7.43, 16.33], [-9.45, 4.89, 16.62], [-11.82, 6.81, 17.6], [-11.88, 4.3, 17.94], [-9.57, 6.23, 18.67], [-9.48, 3.72, 19.19], [-11.83, 5.65, 20.13], [-11.61, 8.12, 21.06], [-9.21, 6.7, 20.96], [-5.92, 3.97, 7.08], [-4.62, 2.03, 7.66], [-8.25, 4.31, 8.0], [-5.88, 6.27, 8.8], [-5.83, 3.76, 9.41], [-3.47, 5.67, 10.14], [-8.29, 3.17, 10.41], [-5.94, 5.14, 11.39], [-5.88, 2.58, 11.7], [-8.27, 4.51, 12.61], [-7.05, 6.72, 12.93], [-5.87, 3.9, 13.86], [-4.74, 6.13, 14.14], [-8.31, 3.32, 15.07], [-7.09, 5.52, 15.39], [-5.92, 2.71, 16.3], [-4.71, 4.91, 16.58], [-7.08, 6.84, 17.58], [-7.16, 4.34, 17.8], [-4.67, 6.22, 18.67], [-4.8, 3.75, 19.08], [-7.09, 5.51, 20.04], [-7.15, 3.01, 20.11], [-4.73, 5.84, 21.15], [-1.16, 3.97, 7.08], [0.13, 2.03, 7.66], [-3.5, 4.31, 8.0], [-2.32, 1.54, 8.8], [-1.08, 3.76, 9.41], [0.09, 0.94, 10.14], [-3.54, 3.17, 10.41], [-1.18, 5.14, 11.39], [-1.13, 2.58, 11.7], [-3.52, 4.51, 12.61], [-3.49, 1.99, 12.93], [-1.12, 3.9, 13.86], [-1.18, 1.4, 14.14], [-3.56, 3.32, 15.07], [-2.34, 5.52, 15.39], [-1.18, 2.72, 16.33], [0.06, 4.91, 16.6], [-3.52, 2.17, 17.54], [-2.4, 4.44, 17.79], [-1.17, 1.46, 18.74], [-0.02, 3.72, 19.11], [-3.59, 0.89, 20.11], [-2.44, 3.12, 19.91], [-1.23, 0.39, 21.25], [-14.23, 8.7, 7.08], [-12.94, 6.76, 7.66], [-16.56, 9.04, 8.0], [-15.39, 6.27, 8.8], [-14.15, 8.48, 9.41], [-12.98, 5.67, 10.14], [-16.61, 7.9, 10.41], [-15.45, 5.14, 11.39], [-14.2, 7.31, 11.7], [-16.59, 9.24, 12.61], [-16.56, 6.72, 12.93], [-14.19, 8.63, 13.86], [-14.25, 6.13, 14.14], [-16.63, 8.04, 15.07], [-16.61, 5.52, 15.39], [-14.23, 7.42, 16.33], [-14.2, 4.9, 16.63], [-16.59, 6.84, 17.55], [-15.47, 9.08, 17.78], [-14.18, 6.14, 18.83], [-13.08, 8.41, 19.05], [-16.73, 5.58, 20.0], [-15.51, 7.79, 19.96], [-15.17, 4.09, 21.44], [-11.19, 7.92, 33.33], [-13.26, 7.24, 32.31], [-13.88, 4.82, 32.31], [-15.35, 6.5, 31.53], [-12.97, 8.4, 30.3], [-15.05, 7.68, 29.35], [-15.65, 5.33, 29.35], [-13.57, 6.03, 28.34], [-11.19, 7.92, 27.27], [-13.21, 7.23, 26.14], [-13.88, 4.9, 26.32], [-15.37, 6.48, 25.22], [-14.03, 3.88, 24.25], [-10.86, 6.58, 22.57], [-12.08, 4.39, 23.06], [-13.5, 6.11, 22.14], [-14.75, 8.87, 33.33], [-16.82, 8.18, 32.31], [-17.45, 5.77, 32.31], [-1.09, 2.72, 31.53], [-16.53, 9.34, 30.3], [-0.79, 3.9, 29.35], [-1.39, 1.54, 29.35], [-17.13, 6.98, 28.34], [-14.75, 8.87, 27.27], [-16.86, 8.16, 26.27], [-17.42, 5.79, 26.25], [-1.09, 2.73, 25.26], [-16.47, 9.31, 24.17], [-14.71, 7.73, 23.32], [-15.76, 5.51, 23.04], [0.44, 2.17, 22.01], [-0.49, 5.08, 33.33], [-2.56, 4.4, 32.31], [-3.19, 1.98, 32.31], [-4.66, 3.67, 31.53], [-2.27, 5.56, 30.3], [-4.36, 4.85, 29.35], [-4.95, 2.49, 29.35], [-2.87, 3.19, 28.34], [-0.49, 5.09, 27.27], [-2.6, 4.34, 26.27], [-3.17, 1.97, 26.26], [-4.71, 3.48, 25.23], [-2.34, 5.47, 24.2], [-0.67, 3.86, 23.13], [-1.56, 1.54, 23.25], [-2.91, 3.21, 22.23], [-4.06, 6.03, 33.33], [-6.13, 5.35, 32.31], [-6.75, 2.93, 32.31], [-8.22, 4.61, 31.53], [-5.84, 6.5, 30.3], [-7.92, 5.79, 29.35], [-8.52, 3.44, 29.35], [-6.44, 4.14, 28.34], [-4.06, 6.03, 27.27], [-6.09, 5.28, 26.24], [-6.8, 2.95, 26.25], [-8.2, 4.72, 25.22], [-5.89, 6.44, 24.18], [-4.44, 4.77, 23.27], [-5.04, 2.37, 22.92], [-6.52, 4.22, 22.23], [-7.62, 6.98, 33.33], [-9.69, 6.29, 32.31], [-10.32, 3.88, 32.31], [-11.79, 5.56, 31.53], [-9.4, 7.45, 30.3], [-11.49, 6.74, 29.35], [-12.08, 4.38, 29.35], [-10.0, 5.09, 28.34], [-7.62, 6.98, 27.27], [-9.68, 6.27, 26.29], [-10.33, 3.93, 26.21], [-11.71, 5.63, 25.12], [-9.42, 7.41, 24.19], [-8.2, 5.79, 22.87], [-8.48, 3.35, 23.39], [-9.99, 4.45, 21.8]], "largest_force_eV_per_A": 0.061}, "notes_on_the_results": {"warnings": ["The joined cell has rearranged, moving an atom of Si in TiSi₂ by 1.7 Å, and another search could end elsewhere."]}, "run_times": ["structure search with the learned potential PET-MAD and D3 (176 atoms): 331 s on 16 vCPUs (AMD EPYC).", "r²SCAN+rVV10 relaxation of a slab in our DFT code, 3 runs (80 to 176 atoms): 124 to 619 s each on 16 vCPUs (AMD EPYC).", "r²SCAN+rVV10 single point of a slab in our DFT code, 3 runs (80 to 176 atoms): 89 to 503 s each on 16 vCPUs (AMD EPYC)."]}